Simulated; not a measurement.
{"guest": "H", "face": "RhAl(110)", "about": "H on the face and between the atoms under it. That bears on whether it gathers at the face of a growing film of RhAl, or is buried in it. The face was cut from the crystal with a = 2.99 Å, with Al and Rh outermost.", "coverage": "8 H atoms in the cell, or 10.6 on each nm². One goes under the face while the others stay on their sites.", "method": "Plane-wave PAW DFT in VASP 6.6.1, with its usual datasets at 450 eV. rev-vdW-DF2 made the structures, from the proposals of the learned potential PET-MAD. RPBE, BEEF-vdW and r²SCAN+rVV10 are single points on those, with all lengths scaled to each one's own lattice. The face is an ideal one, in a small cell with no other defect, and energies are electronic unless they say otherwise. The slab is Al36Rh36, 10.7 Å thick with its lowest 24 atoms held, in a cell of 0.76 nm² by 24.1 Å. Its k-mesh is 3×3 for structures and 4×4 shifted for energies, which are extrapolated from a Gaussian smearing of 0.2 eV, and have a dipole correction. The slab's runs have no spin, and each state was tested for a magnet from one start in rev-vdW-DF2. Against rev-vdW-DF2's, lengths are +1.1% in RPBE, +0.7% in BEEF-vdW, -0.5% in r²SCAN+rVV10. A depth is measured from the surface that a ball of radius 4 Å traces as it rolls over the film's nuclei. An atom is on the face where that is negative, shallow down to 2.15 Å, and deep from there to 4.3 Å.", "search": "PET-MAD relaxed 64 layers on the lone atom's sites, and DFT 3 of them. The layer is the lowest whose atoms all stay apart and on the face. The atom that goes under is PET-MAD's most weakly bound, among those whose removal moves no other by over 0.9 Å, if there are any. PET-MAD relaxed 480 starts of that atom, on the face and under it, and found 73 minima that leave the other atoms on their sites. DFT relaxed the lowest few of each zone, and also started in up to three shallow holes where PET-MAD has no minimum. A zone's state is the lowest that ended there. Any structure in which whole planes of the film had slid was set aside, even if lower, since these values are for the unfaulted film. PET-MAD then tried 96 bands between near minima, and 48 pushes of the atom. A top is the highest saddle that DFT converged on the lowest route that was found between two states, and was followed down on both sides. A route may begin at any site on the face whose depth is less than −0.8 Å, since moves along the face are taken to be easier. A lower state or route may exist, and a hop this near the face needn't have the bulk's barrier.", "known_errors": ["Our check against measurements, mostly quoted ones, had only lone atoms in pure metals, with no halogen and only two on a lattice site. It added the interstitials' zero-point energies. For the deepest H's energy against the enthalpy of solution in the bulk, in 14 cases (H), rev-vdW-DF2 was off by a mean 0.11 eV (24% of their mean size), and by 21% in the changes between them, which met our mark. The first figure is 42% in RPBE, 52% in BEEF-vdW and 23% in r²SCAN+rVV10. For the face's state against the deepest, beside the enthalpy of segregation, in 15 cases (C, S, Si and H), rev-vdW-DF2 was off by a mean 0.29 eV (23% of their mean size), and by 56% in the changes between them, which missed our mark. The first figure is 25% in RPBE, 25% in BEEF-vdW and 30% in r²SCAN+rVV10. Those on a lattice site were off by 0.70 eV (50%) and 0.75 eV (79%), against measurements that we had marked beforehand as weak.", "For the barriers against measured ones, most of which are of diffusion in the bulk and were set beside the inner hop's, in 15 cases (C, H, N and O), rev-vdW-DF2 was off by a mean 0.24 eV (18% of their mean size), and by 34% in the changes between them, which missed our mark. The first figure is 17% in RPBE, 19% in BEEF-vdW and 19% in r²SCAN+rVV10.", "In random samples, the differences between a case's states and tops moved by a mean 0.01 eV (1% of their mean size) and at most 0.10 eV, in 174 cases, with two more k-points each way in rev-vdW-DF2. Lone atoms' formation energies then moved by a mean 0.01 eV (1% of their mean size) and at most 0.14 eV, in 171 cases. The Bader charges' grid wasn't tested.", "Our DFT code, a second code with its own datasets, differed on the energies between states and tops by a mean 0.02 eV (1% of their mean size) and at most 0.14 eV, in 122 cases, and in r²SCAN+rVV10 by a mean 0.02 eV (1% of their mean size) and at most 0.15 eV, in 122 cases. It didn't repeat the formation energies.", "On lattice sites, a larger slab moved those differences in rev-vdW-DF2 by a mean 0.11 eV (13% of their mean size) and at most 0.53 eV, in 18 cases, and the formation energies by a mean 0.09 eV (5% of their mean size) and at most 0.59 eV, in 20 cases.", "Between the atoms, a larger slab moved those differences in rev-vdW-DF2 by a mean 0.08 eV (4% of their mean size) and at most 0.37 eV, in 9 cases, and the formation energies by a mean 0.05 eV (4% of their mean size) and at most 0.20 eV, in 9 cases.", "With three times the starts, on the same potential, 1 of 119 states and 1 of 15 tops were new or over 0.05 eV lower."], "states": {"on the face": {"mean_formation_energy_eV": {"from": "½ H2, in the gas", "rev-vdW-DF2": -0.31, "RPBE": -0.18, "BEEF-vdW": -0.12, "r²SCAN+rVV10": -0.42, "range": "0.30 eV, 117% of their mean size", "signs": "agree"}, "in_rev-vdW-DF2": {"depth_Å": -1.51, "height_over_the_clean_face's_outermost_atoms_Å": 1.18, "nearest_neighbours_Å": {"Rh": [1.64]}, "nearest_other_guest_Å": 2.09, "bader_charge_e": -0.26, "largest_move_of_a_film_atom_Å": 0.1, "strain_energy_of_the_film_without_its_guests_on_the_structures_mesh_eV": 0.36, "wavenumbers_cm-1": "416 585 1763", "it_and_its_neighbours_Å": "H 0.00 0.00 1.18; Rh 0.96 0.38 -0.09; H -3.07 0.52 0.93; H 1.96 0.74 1.16; H 4.01 3.04 0.93; H 0.98 3.59 1.15; H 2.64 -2.18 1.29; H -2.96 -2.58 0.93; H -1.01 2.86 1.18"}}, "shallow": {"energy_over_that_on_the_face_eV": {"rev-vdW-DF2": 1.06, "RPBE": 1.09, "BEEF-vdW": 1.13, "r²SCAN+rVV10": 1.19, "range": "0.13 eV, 12% of their mean size", "signs": "agree"}, "in_rev-vdW-DF2": {"depth_Å": 0.27, "height_over_the_clean_face's_outermost_atoms_Å": -0.62, "nearest_neighbours_Å": {"Rh": [1.71, 1.72], "Al": [1.9, 1.93]}, "nearest_other_guest_Å": 2.37, "bader_charge_e": -0.45, "largest_move_of_a_film_atom_Å": 0.2, "strain_energy_of_the_film_without_its_guests_on_the_structures_mesh_eV": 0.57, "wavenumbers_cm-1": "929 964 1505", "it_and_its_neighbours_Å": "H 0.00 0.00 -0.62; Rh -1.52 -0.56 -0.09; Rh 0.61 0.19 -2.21; Al 0.05 1.77 0.08; Al 1.18 -1.37 0.06; H -0.50 -1.79 0.95; H 4.16 -1.80 1.35; H -2.43 0.76 0.95; H 3.50 1.25 1.18; H 2.15 3.99 1.34; H -2.61 3.81 0.95; H 1.51 0.47 1.15"}}, "deep": {"energy_over_that_on_the_face_eV": {"rev-vdW-DF2": 1.36, "RPBE": 1.35, "BEEF-vdW": 1.4, "r²SCAN+rVV10": 1.52, "range": "0.17 eV, 12% of their mean size", "signs": "agree"}, "in_rev-vdW-DF2": {"depth_Å": 2.69, "height_over_the_clean_face's_outermost_atoms_Å": -3.0, "nearest_neighbours_Å": {"Rh": [1.65, 1.66], "Al": [1.99, 1.99]}, "nearest_other_guest_Å": 4.24, "bader_charge_e": -0.39, "largest_move_of_a_film_atom_Å": 0.2, "strain_energy_of_the_film_without_its_guests_on_the_structures_mesh_eV": 0.6, "wavenumbers_cm-1": "580 615 1954", "it_and_its_neighbours_Å": "H 0.00 0.00 -3.00; Rh 0.86 0.29 -4.38; Rh -1.32 -0.47 -2.11; Al 1.34 -1.18 -2.12; Al 0.30 1.76 -2.11; H 2.68 -3.79 0.98; H -1.60 -3.78 1.36; H 0.80 -1.30 0.96; H -2.26 -0.75 1.21; H -3.64 1.94 1.35; H 0.61 1.80 0.97; H -4.22 -1.52 1.23"}}}, "barriers": {"rates": "By transition-state theory for one atom, at kT/h over the highest in free energy of the top and the two states, with no tunnelling or count of equivalent paths. Only that atom vibrates, harmonically and as in rev-vdW-DF2, with modes under 50 cm⁻¹ raised to that. At a top it has the two modes across its own motion.", "°C": [200, 300, 400], "from the face to the shallow state": {"route": "PET-MAD's route has 2 saddles, of which DFT tried the highest 1. DFT tried the tops of 3 routes.", "inward": {"barrier_eV": {"rev-vdW-DF2": 1.11, "RPBE": 1.13, "BEEF-vdW": 1.19, "r²SCAN+rVV10": 1.23, "range": "0.12 eV, 10% of their mean size"}, "rev-vdW-DF2_zero_point_change_to_the_top_eV": -0.02, "rev-vdW-DF2_prefactor_at_300_°C_per_s": "6.6e+12", "log10_rate_constant_per_s": {"rev-vdW-DF2": [1.1, 3.2, 4.6], "RPBE": [0.8, 3.0, 4.5], "BEEF-vdW": [0.4, 2.6, 4.1], "r²SCAN+rVV10": [-0.3, 2.0, 3.7], "range": [1.4, 1.2, 0.9]}}, "outward": {"barrier_eV": {"rev-vdW-DF2": 0.04, "RPBE": 0.04, "BEEF-vdW": 0.06, "r²SCAN+rVV10": 0.04, "range": "0.02 eV, of values near zero"}, "rev-vdW-DF2_zero_point_change_to_the_top_eV": -0.06, "rev-vdW-DF2_prefactor_at_300_°C_per_s": "1.1e+13", "log10_rate_constant_per_s": {"rev-vdW-DF2": [13.0, 13.1, 13.1], "RPBE": [13.0, 13.1, 13.1], "BEEF-vdW": [13.0, 13.0, 13.1], "r²SCAN+rVV10": [13.0, 13.1, 13.1], "range": [0.0, 0.1, 0.0]}}, "top_in_rev-vdW-DF2": {"depth_Å": 0.25, "height_over_the_clean_face's_outermost_atoms_Å": -0.59, "nearest_neighbours_Å": {"Rh": [1.7, 1.73], "Al": [1.9, 1.91]}, "nearest_other_guest_Å": 2.35, "bader_charge_e": -0.47, "largest_move_of_a_film_atom_Å": 0.21, "strain_energy_of_the_film_without_its_guests_on_the_structures_mesh_eV": 0.56, "wavenumbers_cm-1": "976 1449", "it_and_its_neighbours_Å": "H 0.00 0.00 -0.59; Rh -1.53 -0.55 -0.09; Rh 0.57 0.19 -2.21; Al 0.01 1.78 0.09; Al 1.13 -1.39 0.07; H -1.02 -1.98 1.00; H 4.20 -1.75 1.33; H -2.46 0.76 0.95; H 3.47 1.26 1.18; H 2.17 4.02 1.32; H -2.65 3.82 0.95; H 1.49 0.50 1.16"}, "minima_on_its_two_sides_in_rev-vdW-DF2": {"outer": {"is": "shallow", "depth_Å": 0.24, "eV_against_the_top_on_the_structures_mesh": -0.02}, "inner": {"is": "shallow", "depth_Å": 0.29, "eV_against_the_top_on_the_structures_mesh": -0.04}}}, "from the shallow state to the deep state": {"route": "PET-MAD's route has 7 saddles, of which DFT tried the highest 4. DFT tried the tops of 2 routes.", "inward": {"no_single_barrier_or_rate": "On PET-MAD the route passes a minimum 1.1 eV under this state, at a depth of -1.5 Å, from which it has to climb 1.5 eV. If it is that deep, it would hold the atom, and the top's height wouldn't give the time that this way takes.", "top_over_this_state_eV": {"rev-vdW-DF2": 0.5, "RPBE": 0.46, "BEEF-vdW": 0.43, "r²SCAN+rVV10": 0.51, "range": "0.08 eV, 17% of their mean size"}}, "outward": {"no_single_barrier_or_rate": "On PET-MAD the route passes a minimum 1.2 eV under this state, at a depth of -1.5 Å, from which it has to climb 1.1 eV. If it is that deep, it would hold the atom, and the top's height wouldn't give the time that this way takes.", "top_over_this_state_eV": {"rev-vdW-DF2": 0.2, "RPBE": 0.2, "BEEF-vdW": 0.15, "r²SCAN+rVV10": 0.18, "range": "0.05 eV, 27% of their mean size"}}, "top_in_rev-vdW-DF2": {"depth_Å": 1.86, "height_over_the_clean_face's_outermost_atoms_Å": -2.23, "nearest_neighbours_Å": {"Rh": [1.67, 2.1], "Al": [1.78, 1.79]}, "nearest_other_guest_Å": 3.46, "bader_charge_e": -0.48, "largest_move_of_a_film_atom_Å": 0.2, "strain_energy_of_the_film_without_its_guests_on_the_structures_mesh_eV": 0.66, "wavenumbers_cm-1": "1422 1474", "it_and_its_neighbours_Å": "H 0.00 0.00 -2.23; Rh -1.58 -0.55 -2.21; Al 0.00 1.78 -2.16; Al 1.12 -1.39 -2.16; Rh 0.48 0.17 -4.26; H 2.42 -3.88 0.99; H -1.83 -3.87 1.32; H 0.53 -1.39 0.90; H -2.49 -0.82 1.16; H -3.81 1.91 1.29; H -0.45 1.41 0.91; H -4.45 -1.61 1.21"}, "minima_on_its_two_sides_in_rev-vdW-DF2": {"outer": {"is": "shallow", "depth_Å": 0.38, "eV_against_the_top_on_the_structures_mesh": -0.54}, "inner": {"is": "deep", "depth_Å": 2.63, "eV_against_the_top_on_the_structures_mesh": -0.24}}}}, "doubts": ["Some of these results are doubtful; see the notes after them."], "notes_on_the_results": {"doubts": ["The top before the shallow state is mainly a motion of other atoms than the one that goes in, so its prefactors are rough."]}, "run_times": ["rev-vdW-DF2 single points on a crystal at several volumes in VASP (2 atoms): 419 s on 16 vCPUs (AMD EPYC).", "RPBE single points on a crystal at several volumes in VASP (2 atoms): 27 s on 16 vCPUs (AMD EPYC).", "BEEF-vdW single points on a crystal at several volumes in VASP (2 atoms): 402 s on 16 vCPUs (AMD EPYC).", "r²SCAN+rVV10 single points on a crystal at several volumes in VASP (2 atoms): 111 s on 16 vCPUs (AMD EPYC).", "a search with the learned potential PET-MAD, 9 runs (72 to 80 atoms): 24 to 2,968 s each on 16 vCPUs (AMD EPYC).", "rev-vdW-DF2 relaxation of a slab in VASP, with the learned potential PET-MAD choosing the steps, 20 runs (72 to 80 atoms): 762 to 2,022 s each on 16 vCPUs (AMD EPYC, Intel Xeon).", "rev-vdW-DF2 single point on a slab in VASP, with Bader's charges by critic2, 10 runs (72 to 80 atoms): 408 to 1,016 s each on 16 vCPUs (AMD EPYC, Intel Xeon).", "RPBE, BEEF-vdW and r²SCAN+rVV10 single points on a slab in VASP, 6 runs (72 to 80 atoms): 2,965 to 5,406 s each on 16 vCPUs (AMD EPYC, Intel Xeon).", "rev-vdW-DF2 test for spin in VASP (72 atoms): 9,857 s on 16 vCPUs (AMD EPYC).", "rev-vdW-DF2 test for spin, force constants of a guest, and single point without it in VASP, 5 runs (80 atoms): 2,442 to 4,380 s each on 16 vCPUs (AMD EPYC, Intel Xeon).", "rev-vdW-DF2 search for a saddle in VASP, with the learned potential PET-MAD choosing the steps, 10 runs (80 atoms): 1,022 to 2,532 s each on 16 vCPUs (AMD EPYC, Intel Xeon).", "rev-vdW-DF2 relaxations from a saddle's two sides in VASP, with the learned potential PET-MAD choosing the steps, 3 runs (80 atoms): 2,527 to 4,304 s each on 16 vCPUs (AMD EPYC).", "rev-vdW-DF2 band between two minima in VASP, with the learned potential PET-MAD choosing the steps (80 atoms): 3,294 s on 32 vCPUs (AMD EPYC).", "rev-vdW-DF2 relaxation of a molecule, and its single points in four functionals, in VASP (2 atoms): 132 s on 16 vCPUs (AMD EPYC)."]}